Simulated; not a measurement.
{"formula": "Li3Y2ScSe6", "space_group": "C2/m", "property": "relaxed structure and formation energy", "method": {"name": "r²SCAN", "program": "dft", "known_error": "On compounds other than oxides and halides in our tests, it missed measured formation enthalpies by 0.06 eV per atom and volumes by 1.6% on average. Its competing phases and elements may have used any of our builds. Put on one zero, their energies agreed within 0.13 meV per atom in nine of ten, but about one magnetic run in fifty ended in another state."}, "notes": ["A learned potential took the relaxation's first steps, and DFT finished it. No distortion of lower symmetry was looked for, except any that an order of spins or orbitals brings, so the crystal may be unstable against one.", "The hull is built from a list of measured and predicted phases of these elements, in the same method. Most of those were relaxed by a learned potential and then loosely by DFT, which in a few left the potential's cell as it was.", "In our tests the cohesive energies of 22 transition metals missed by 0.4 eV per atom on average, and a compound carries its elements' errors in proportion.", "A label such as Li1 counts that element's sites, in the structure's order.", "Our list of phases has no other structure of this formula, so none was compared.", "The gap in r²SCAN is typically 20 to 30% too narrow, by our tests."], "structure": {"cell": {"a": 6.926, "b": 11.997, "c": 6.859, "beta": 109.61}, "sites": [["Li", "2a", 0, 0, 0], ["Li", "4g", 0, 0.3369, 0], ["Y", "4h", 0, 0.167, 0.5], ["Sc", "2d", 0, 0.5, 0.5], ["Se", "4i", 0.2609, 0, 0.7463], ["Se", "8j", 0.2433, 0.3395, 0.7487]], "relaxed_in": "r²SCAN", "before_relaxation": {"source": "a calculated one from the Alexandria database", "space_group": "C2/m", "cell": {"a": 6.938, "b": 12.021, "c": 6.874, "beta": 109.67}, "sites": [["Li", "2a", 0, 0, 0], ["Li", "4g", 0, 0.3343, 0], ["Y", "4h", 0, 0.1667, 0.5], ["Sc", "2d", 0, 0.5, 0.5], ["Se", "4i", 0.2622, 0, 0.7484], ["Se", "8j", 0.244, 0.3395, 0.7506]]}}, "values": {"formation_energy_eV_per_atom": -1.912, "energy_above_hull_meV_per_atom": 6, "cohesive_energy_eV_per_atom": 4.59, "band_gap_eV": 1.83, "gap_is_direct": false, "least_direct_gap_eV": 2.34, "density_g_per_cm3": 4.44, "volume_Å3_per_atom": 22.37, "magnetic_order": "none", "dimensions_of_bonding": 3, "is_polar": false, "nearest_neighbours_Å": {"Sc–Se": 2.73, "Li–Se": 2.77, "Y–Se": 2.84}, "neighbours": {"Li1": "6 Se (4 at 2.79 and 2 at 2.90 Å) [LiSe₆ octahedron]", "Li2": "6 Se (2 at 2.77, 2 at 2.79 and 2 at 2.92 Å) [LiSe₆ octahedron]", "Y": "6 Se (2 at 2.84 and 4 at 2.85 Å) [YSe₆ octahedron]", "Sc": "6 Se (2 at 2.73 and 4 at 2.74 Å) [ScSe₆ octahedron]", "Se1": "1 Sc at 2.73 Å, 3 Li (2 at 2.77 and 1 at 2.90 Å) and 2 Y at 2.84 Å", "Se2": "1 Sc at 2.74 Å, 3 Li (2 at 2.79 and 1 at 2.92 Å) and 2 Y at 2.85 Å"}, "shortest_distances_of_other_pairs_Å": {"Li–Li": 3.91, "Li–Sc": 3.95, "Li–Y": 3.97, "Y–Y": 3.99, "Y–Sc": 4.0}, "lowest_mixture_of_other_formulas": [{"formula": "LiYSe2", "space_group": "R-3m", "share_of_atoms": 0.667, "formation_energy_eV_per_atom": -1.961, "structure_is_from": "the Materials Project"}, {"formula": "LiScSe2", "space_group": "R-3m", "share_of_atoms": 0.333, "formation_energy_eV_per_atom": -1.831, "structure_is_by_analogy": true}], "energy_above_that_mixture_meV_per_atom": 6}, "notes_on_the_results": {"notes": ["Through its 6 Se, each Li shares edges with 6 Li, 4 Y and 2 Sc, and corners with 4 Y and 2 Sc. Through its 6 Se, Y shares edges with 6 Li, 3 Y and 3 Sc, and corners with 6 Li. Through its 6 Se, Sc shares edges with 6 Li and 6 Y, and corners with 6 Li.", "The formation energy is relative to bcc Li, hcp Y (ferromagnetic in r²SCAN, unlike the real metal; the moments lower that metal by about 40 meV per Y atom), hcp Sc (ferromagnetic in r²SCAN, unlike the real metal; the moments lower that metal by about 40 meV per Sc atom) and trigonal Se.", "No moments survive from a start with parallel spins.", "The band gap is indirect, from a point near k = (0, 0.22, 0) to the zone-boundary point k = (0, 1, 0). The least direct gap lies at a point near k = (0, 0.77, 0). Here k is in the reciprocal axes of the conventional cell."]}, "run_times": {"relaxation_and_ground_state": ["The learned potential PET-MAD, first guess at the structure, which DFT may not use (12 atoms): 9 s on 4 vCPUs (AMD EPYC).", "r²SCAN single point, 2 runs (12 atoms): 12 s (36 k-points, spin-polarised) and 16 s (160 k-points) on 4 vCPUs (AMD EPYC).", "r²SCAN relaxation (12 atoms, 36 k-points, 5 steps): 13 s on 4 vCPUs (AMD EPYC).", "r²SCAN single point with band energies (12 atoms, 36 k-points, bands at 68 k-points): 6 s on 16 vCPUs (AMD EPYC).", "r²SCAN single point with band energies (12 atoms, 36 k-points, bands at 33 k-points): 11 s on 4 vCPUs (AMD EPYC).", "Together these used 5.7 vCPU-minutes."]}}